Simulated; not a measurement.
{"formula": "Ba2ScMoO6", "space_group": "I4/mmm", "property": "magnetic ground state among collinear orders", "method": {"name": "r²SCAN+U (U = 2.7 eV on Mo)", "program": "dft", "known_error": "On oxides and halides with a U in our tests, it told rightly whether a magnet has a net moment or is an antiferromagnet in 158 of 184, missed measured ordered moments by 0.3 μB on average, and gave an order to 10 of 11 that really have none. Its competing phases and elements may have used any of our builds. Put on one zero, their energies agreed within 0.13 meV per atom in nine of ten, but about one magnetic run in fifty ended in another state."}, "notes": ["The moments are spins alone, and a site's is that within a sphere whose radius is about 0.4 of its atom's shortest bond. That holds only a third to three quarters of a 4d or 5d ion's spin.", "The gap in r²SCAN+U may be too narrow, but a U on Mo or W can also open a gap in a crystal that is really a metal.", "A U can give moments to a compound with one d electron that really has none, as it does the metal SrVO₃, and VO₂, whose ions really pair.", "With a U, an order of the d orbitals can distort a crystal far more than it really does."], "caution": "Some of these results are doubtful; see the notes after them.", "structure": {"cell": {"a": 5.835, "c": 8.093}, "sites": [["Ba", "4d", 0, 0.5, 0.25], ["Sc", "2a", 0, 0, 0], ["Mo", "2b", 0, 0, 0.5], ["O", "4e", 0, 0, 0.264], ["O", "8h", 0.2548, 0.2548, 0]], "relaxed_in": "r²SCAN+U (U = 2.7 eV on Mo)", "starting_structure": "a calculated one from the Open Quantum Materials Database"}, "values": {"magnetic_order": "antiferromagnetic", "kind_of_order_is_decided_in_this_method": true, "net_moment_μB_per_formula_unit": 0.0, "site_moments_μB": {"Mo": [0.51, -0.51]}, "list_of_orders": [{"order": "parallel spins", "energy_meV_per_magnetic_atom": 0}, {"order": "spins opposed in 1/3 of the Mo–Mo pairs at 5.77 Å", "energy_meV_per_magnetic_atom": 1.2}, {"order": "the ground state's order (spins opposed in half of the Mo–Mo pairs at 5.77 Å)", "energy_meV_per_magnetic_atom": 4.0}, {"order": "spins opposed in all of the Mo–Mo pairs at 5.77 Å", "energy_meV_per_magnetic_atom": 5.1}]}, "ground_state": {"method": "r²SCAN+U", "program": "dft", "energy_above_hull_meV_per_atom": 0}, "notes_on_the_results": {"notes": ["By their coarse meshes of k-points, the list's energies can be several meV off.", "The crystal's relaxation began in space group Fm-3m with 10 atoms in the primitive cell, and didn't keep that symmetry.", "Spins are opposed in half of the Mo–Mo pairs at 5.78 Å and in 3/4 at 5.84 Å.", "This is the lowest state found from six collinear starts. The list's distances and energies, per Mo, are from rougher runs with fewer k-points, on the structure relaxed from parallel spins. With the two compared states relaxed and with the full k-points, this state lies 18.7 meV per Mo below parallel spins. The list leaves out further states, from +6.7 up.", "This order ends lower than in the list, after a relaxation that strains the crystal by up to 1.4% and shifts atoms by up to 0.05 Å.", "The electrons with a U may settle in several states, and this is the lowest that a search found in this cell. The orbitals with a U have less symmetry than the starting structure, and the atoms were free to follow. A run that starts from free atoms' orbitals, with high parallel spins, ends instead in a metal. That lies 16 meV per atom above the lowest state that a search of the orbitals finds, with both on a starting guess that a learned potential had relaxed and DFT hadn't."]}}